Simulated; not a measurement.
{"formula": "ZrRu", "space_group": "Pm-3m", "property": "shifts of the vibrations at Γ with pressure", "method": {"name": "harmonic modes at Γ, from force constants by perturbation theory in r²SCAN, in cells with 2% less and more volume, with the shape and atoms relaxed", "program": "The DFT code, with our own scripts for the modes and their slopes", "known_error": "In our only test on a metal, Sb, the slope was nearly twice the measured one, while in 14 insulators without moments, half of 62 measured slopes, all under 10 cm⁻¹ per GPa, were met within 0.4."}, "notes": ["A Grüneisen parameter is −d ln ν/d ln V, and a slope is that times the frequency over the bulk modulus, both at zero pressure and 0 K.", "In our tests on 20 non-magnetic metals in r²SCAN, 1.5 times the k-points along each axis changed the highest line's Grüneisen parameter by 3% or less in 18, and by 10 and 14% in the other two.", "In our tests, two codes' Grüneisen parameters differed by up to 0.15 for lines above 170 cm⁻¹, and mostly by up to 0.4 for those from 90 to 150, and none under 90 was compared.", "The k-points can move a metal's low modes far: in our tests a denser mesh raised one by half in one metal, and made a large imaginary one real in another."], "caution": "Some of these results are doubtful; see the notes after them.", "structure": {"cell": {"a": 3.259}, "sites": [["Zr", "1a", 0, 0, 0], ["Ru", "1b", 0.5, 0.5, 0.5]], "relaxed_in": "r²SCAN", "starting_structure": "a measured one from the Crystallography Open Database"}, "values": {"highest_mode_slope_cm-1_per_GPa": 2.2, "highest_mode_gruneisen_parameter": 2.23, "least_gruneisen_parameter_of_modes_from_50_cm-1": 2.23, "modes": [{"frequency_cm-1": 188, "symmetry": "T1u", "allowed_in": "infrared", "gruneisen_parameter": 2.23, "slope_cm-1_per_GPa": 2.2, "kinetic_energy_and_motion": "Zr 53%, Ru 47%"}], "bulk_modulus_GPa": 191}, "ground_state": {"method": "r²SCAN", "program": "dft", "energy_above_hull_meV_per_atom": 0, "magnetic_order": "none"}, "notes_on_the_results": {"notes": ["If it's really a metal, free electrons largely hide the infrared lines.", "A separate calculation of its harmonic spectrum, by frozen waves, found no imaginary mode at its own wavevectors."]}, "run_times": {"this_property": ["r²SCAN relaxation in a fixed cell, 3 runs (2 atoms, 6,912 k-points, 1 step): 8 s each on 4 vCPUs (AMD EPYC), summing to 24 s.", "r²SCAN DFPT Γ-point phonons with their ground state, 3 runs (2 atoms, 5,488 k-points): 22 to 26 s each on 16 vCPUs (AMD EPYC), summing to 73 s.", "Together these used 21 vCPU-minutes."]}}